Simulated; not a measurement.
{"formula": "Cd2ZnTe3", "space_group": "Cc", "property": "point defect", "of": {"defect": "Zn on Cd's site", "site": ["Cd", "4a", 0.0022, 0.2542, 0.4994]}, "method": {"name": "HSE06 supercell at one k-point, with the atoms held where r²SCAN+rVV10 left them after a search in PBEsol, and corrected for its size", "program": "VASP 6.6.1, with our DFT code for the band gap and the permittivities, and pydefect 0.10.1 for the correction", "known_error": "This sort of defect wasn't checked systematically, but donors' levels deeper than 0.1 eV were 0.3 eV from measured ones on average, and anion vacancies' 0.5 eV."}, "notes": ["Charges from +2 to −2 were calculated, in a supercell of 48 atoms whose images lie 11.9 Å apart. There, at one mean-value k-point, away from Γ, VASP relaxed 16 defect structures with PBEsol, and then, with r²SCAN+rVV10, the best at each charge that the defect held. A relaxation stops, often at its first step in the second functional, once it is predicted to gain under 4 meV more in the first or 8 meV in the second, and that gain is counted. One that runs out of steps may have up to 50 meV left. The size correction (after Kumagai and Oba) uses a static permittivity of 10.5 to 10.6 by axis. Of two sites it is on the one that is lowest at a charge of 0, by 0.01 eV in PBEsol. Its other charges were started only there, and on another site its levels may differ.", "An electron that might trap itself beside it wasn't sought. Only the nearest neighbours are listed, so longer bonds may be left out.", "The remaining notes are on the crystal's structure and ground state.", "The gap in r²SCAN+rVV10 is typically 20 to 30% too narrow, by our tests.", "With spin–orbit coupling a gap in r²SCAN+rVV10 is usually too narrow, so it needn't be nearer the real one than the gap without."], "values": {"host_band_gap_eV": 1.76, "stable_charges": [0], "transition_levels": []}, "structure": {"cell": {"a": 7.791, "b": 13.542, "c": 7.771, "beta": 109.16}, "sites": [["Cd", "4a", 0, 0.0845, 0], ["Cd", "4a", 0.0022, 0.2542, 0.4994], ["Zn", "4a", 0.0006, 0.4203, 0.9987], ["Te", "4a", 0.1166, 0.4253, 0.3602], ["Te", "4a", 0.1208, 0.2601, 0.8823], ["Te", "4a", 0.1423, 0.0843, 0.3832]], "relaxed_in": "r²SCAN+rVV10", "starting_structure": "a calculated one from the Alexandria database"}, "ground_state": {"method": "r²SCAN+rVV10", "program": "our DFT code", "energy_above_hull_meV_per_atom": 4, "magnetic_order": "none"}, "notes_on_the_results": {"notes": ["VASP then ran HSE06 on one of the defect's structures and on the perfect cell, with the atoms held. Those are the states that were stable in r²SCAN or might become so, and the hybrid hasn't tested any other charge. The valence-band top is the perfect cell's highest level, moved by r²SCAN's step from its k-point to the true top, and the gap of 1.8 eV is HSE06's by our DFT code. These values leave out spin–orbit coupling, which narrows the ground state's gap by 0.26 eV.", "The defect is neutral at every Fermi level, with no level found in the gap. No positive state was found to be stable in the gap. No negative state was found to be stable in the gap.", "Counting from the valence-band top, the study from r²SCAN+rVV10's energies, in the same gap, has no level in the gap.", "At a charge of 0, it has 4 Te at 2.68 Å, where Cd had 4 Te at 2.82 Å."]}, "run_times": {"this_property": ["Our DFT code, r²SCAN single point, 2 runs (12 atoms): 16 s (3×3×3 k-mesh) and 49 s (108 k-points) on 4 vCPUs (AMD EPYC).", "Our DFT code, r²SCAN single point with band energies (12 atoms, 3×3×3 k-mesh, bands at 80 k-points): 20 s on 16 vCPUs (AMD EPYC).", "Our DFT code, r²SCAN single point with band energies, 2 runs (12 atoms): 19 s (3×3×3 k-mesh, bands at 5 k-points) and 30 s (60 k-points, bands at 4 k-points) on 4 vCPUs.", "Our DFT code, HSE06 single point (12 atoms, 36 k-points): 2.8 min on 16 vCPUs (AMD EPYC).", "Our DFT code, r²SCAN DFPT Γ-point phonons, permittivity and Born charges with their ground state (12 atoms, 4×4×4 k-mesh, 6×6×6 k-mesh for the density and further k-points of its own for the field's response): 3.5 min on 16 vCPUs (AMD EPYC).", "pydefect, finite-size charge corrections, 12 runs: 2 to 3 s each on 4 vCPUs (AMD EPYC), summing to 26 s.", "Its runs, timed or not, include those on the perfect crystal, and the semilocal search for the defect's structures."]}}